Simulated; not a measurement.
{"formula": "C6H5Cl2NaO4S", "space_group": "P2_1/c", "property": "point defect", "of": {"defect": "C vacancy", "site": ["C", "4e", 0.4159, 0.0665, 0.7522]}, "method": {"name": "DD-RSH-CAM supercell at one k-point, with the atoms held where r²SCAN+rVV10 left them after a search in PBEsol, and corrected for its size", "program": "VASP 6.6.1, with our DFT code for the band gap and the permittivities, and pydefect 0.10.1 for the correction"}, "notes": ["Only the nearest neighbours are listed, so longer bonds may be left out.", "The remaining notes are on the crystal's structure and ground state.", "The gap in r²SCAN+rVV10 is typically 20 to 30% too narrow, by our tests."], "caution": "Some of these results are doubtful; see the notes after them.", "values": {"host_band_gap_eV": 6.72, "stable_charges": null, "transition_levels": [{"charges": "+1/0", "above_valence_band_eV": 1.22, "below_conduction_band_eV": 5.5}, {"charges": "0/-2", "above_valence_band_eV": null, "below_conduction_band_eV": null}]}, "structure": {"cell": {"a": 16.934, "b": 5.42, "c": 10.642, "beta": 105.64}, "sites": [["Na", "4e", 0.0805, 0.1006, 0.2156], ["H", "4e", 0.0661, 0.1537, 0.9218], ["H", "4e", 0.0855, 0.5738, 0.3496], ["H", "4e", 0.2603, 0.6681, 0.7503], ["H", "4e", 0.408, 0.1355, 0.1158], ["H", "4e", 0.4781, 0.1091, 0.8074], ["C", "4e", 0.2534, 0.5332, 0.1156], ["C", "4e", 0.2933, 0.6824, 0.2198], ["C", "4e", 0.296, 0.162, 0.5784], ["C", "4e", 0.3739, 0.6306, 0.2869], ["C", "4e", 0.3766, 0.2117, 0.6466], ["C", "4e", 0.4159, 0.0665, 0.7522], ["O", "4e", 0.05, 0.0706, 0.8373], ["O", "4e", 0.1058, 0.1395, 0.5616], ["O", "4e", 0.1258, 0.6996, 0.6058], ["O", "4e", 0.1395, 0.63, 0.9012], ["S", "4e", 0.1472, 0.5872, 0.04], ["Cl", "4e", 0.2518, 0.1516, 0.9469], ["Cl", "4e", 0.4213, 0.6908, 0.9216]], "relaxed_in": "r²SCAN+rVV10", "starting_structure": "a measured one from the Crystallography Open Database"}, "ground_state": {"method": "r²SCAN+rVV10", "program": "our DFT code", "energy_above_hull_meV_per_atom": 225, "magnetic_order": "none"}, "notes_on_the_results": {"notes": ["Charges from +2 to −2 were calculated, in a supercell of 152 atoms whose images lie 10.8 Å apart. There, at one mean-value k-point, away from Γ, VASP relaxed eleven defect structures with PBEsol, and then, with r²SCAN+rVV10, the best at each charge that the defect held. A relaxation stops, often at its first step in the second functional, once it is predicted to gain under 4 meV more in the first or 8 meV in the second, and that gain is counted. One that runs out of steps may have up to 50 meV left. The size correction (after Kumagai and Oba) uses a static permittivity of 3.1 to 4.1 by axis. Of three sites it is on the one that is lowest at a charge of 0, by 0.26 and 0.31 eV in PBEsol. Its other charges were started only there, and on another site its levels may differ. Of the six sites that C has, only three were calculated.", "VASP then ran DD-RSH-CAM on five of the defect's structures and on the perfect cell, with the atoms held. Those are the states that were stable in r²SCAN or might become so, and the hybrid hasn't tested any other charge. The valence-band top is the perfect cell's highest level, moved by r²SCAN's step from its k-point to the true top, and the gap of 6.7 eV is DD-RSH-CAM's by our DFT code. DD-RSH-CAM's share of exact exchange falls from 100% at short range to 38% at long range, which is the inverse of the crystal's electronic permittivity, and is half way between at 0.4 Å.", "The study in r²SCAN has these doubts. At a charge of −2, but for the move of the conduction-band bottom to HSE06's, electrons are bound hardly more deeply than in the perfect crystal, if at all, and may lie on the host. So that charge isn't counted. Whether a charge more negative than 0 is stable isn't known, since that turns on an energy that this method can't give. The hybrid ran only on its structures, so a level beside a charge of −2 isn't settled here either.", "As the Fermi level rises through the gap, the defect's charge seems to go from +1 to 0, then −2. (+1/0) lies 1.22 eV above the valence-band top and 5.50 eV below the conduction-band bottom. (0/−2) isn't settled, and came out 5.54 eV above the valence-band top and 1.18 eV below the conduction-band bottom. It takes more than one electron at once (negative U), and there the charge −1 lies 0.24 eV higher.", "Counting from the valence-band top, the study from r²SCAN+rVV10's energies, in HSE06's gap of 4.8 eV, has (+1/0) at 0.38 eV; (0/−2) at 4.37 eV. That puts (+1/0) 4.42 eV and (0/−2) 0.42 eV below HSE06's conduction-band bottom. Not all of that study's levels are settled.", "At a charge of 0, one H atom nearby moves 1.8 Å towards the site, and then has 1 C at 1.10 Å, while one other H atom moves 1.5 Å, and 3 atoms have between them formed 1 C–H bond of 1.10 Å and 1 C–C bond of 1.50 Å. At a charge of +1, with one unpaired electron and 61% of the atoms' spin on two C, one H atom nearby moves 1.7 Å towards the site, and then has 1 C at 1.10 Å, while one other H atom moves 1.6 Å, and 3 atoms have between them formed 1 C–H bond of 1.10 Å and 1 C–C bond of 1.49 Å. At a charge of −2, one H atom nearby moves 1.8 Å away from the site, and then has 1 C at 1.11 Å, while one other H atom moves 1.6 Å towards the site, and 4 atoms have between them formed 1 C–H bond of 1.11 Å and 1 C–C bond of 1.41 Å.", "At a charge of −2, DD-RSH-CAM leaves a force of 0.7 eV/Å, net of any in the perfect cell, on an atom, so that state might gain up to some tenths of an eV by relaxing.", "In the study in r²SCAN, the last hole at a charge of +1 is bound hardly more deeply, if at all, than one that traps itself in the perfect crystal, which gains perhaps 0.29 eV with its self-interaction avoided. So it may belong or pass to the host, and that charge may not be stable. In our tests on nine oxides of Zn, Cd or main-group metals, DD-RSH-CAM's gap was always wider than the measured one, by 0.7 eV on average. So this gap may be too wide, and levels may lie nearer one edge or both than is given."], "on_the_method": {"known_error": "This sort of defect wasn't checked systematically, but donors' levels deeper than 0.1 eV were 0.4 eV from measured ones on average, and anion vacancies' 0.2 eV."}}, "run_times": {"this_property": ["Our DFT code, r²SCAN DFPT permittivity and Born charges with their ground state (76 atoms, 15 k-points, further k-points of its own for the field's response): 96 s on 16 vCPUs (Intel Xeon).", "Our DFT code, RPA@r²SCAN dielectric matrix at one q-point with its ground state (76 atoms, 2 k-points, 3,923 empty bands, 100 eV screening cutoff): 13 min on 16 vCPUs (Intel Xeon).", "Our DFT code, DD-RSH-CAM single point (76 atoms, 8 k-points): 4.1 min on 32 vCPUs (Intel Xeon).", "Our DFT code, DD-RSH-CAM's screened stand-in single point with band energies (76 atoms, 8 k-points, bands at 1 k-point): 6.4 min on 32 vCPUs (Intel Xeon).", "Our DFT code, r²SCAN single point, 2 runs (76 atoms): 11 s (15 k-points) and 25 s (48 k-points) on 16 vCPUs (AMD EPYC).", "Our DFT code, r²SCAN single point with band energies, 7 runs (76 atoms): from 18 s (15 k-points, bands at 18 k-points) to 39 s (15 k-points, bands at 48 k-points) on 16 vCPUs (AMD EPYC), summing to 3.2 min.", "Our DFT code, HSE06 single point with band energies (76 atoms, 8 k-points, bands at 1 k-point): 4.8 min on 32 vCPUs (AMD EPYC).", "Our DFT code, r²SCAN DFPT Γ-point phonons, permittivity and Born charges with their ground state (76 atoms, 15 k-points, further k-points of its own for the field's response): 4.4 min on 16 vCPUs (AMD EPYC).", "pydefect, finite-size charge corrections, 16 runs: 2 to 3 s each on 4 vCPUs, summing to 36 s.", "Its runs, timed or not, include those on the perfect crystal, and the semilocal search for the defect's structures."]}}